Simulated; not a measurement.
{"formula": "Ag3Rh(PO4)2", "space_group": "C2/m", "property": "surface energy and band edges", "of": {"face": "(0 0 1)", "termination": "half a plane of Ag, with O at 0.90 Å beneath it as cut"}, "method": {"name": "r²SCAN on a slab, with HSE06 for the band edges that are marked so", "program": "dft", "known_error": "In our tests on ten faces, ionisation energies were on average 0.4 eV off in HSE06 and 0.8 in r²SCAN, and up to 1.1 and 1.7 too low (MgO), and seven faces' affinities 0.3 and 0.4 eV off on average, and up to 0.9 and 1.2; the surface energy is untested."}, "notes": ["The band edges are the crystal's own, and leave out the face's states in the gap.", "The cut leaves half of one plane on each side, and a face that ends in a whole plane can have very different values.", "The slab is bare and stoichiometric. A learned potential (PET-OMat) chose its cut and starting positions, from which r²SCAN relaxed it, with its middle held. A reconstruction may have been missed.", "The remaining notes are on the crystal's structure and ground state.", "r²SCAN puts Cu's and Ag's filled d levels too high, so such a compound's gap is typically 0.8 to 1.5 eV too narrow, and can close."], "caution": "Some of these results are doubtful; see the notes after them.", "structure": {"cell": {"a": 8.481, "b": 5.378, "c": 7.307, "beta": 93.42}, "sites": [["Ag", "2a", 0, 0, 0], ["Ag", "4i", 0.3262, 0, 0.826], ["Rh", "2c", 0, 0, 0.5], ["P", "4i", 0.3409, 0, 0.3074], ["O", "4i", 0.238, 0, 0.4714], ["O", "4i", 0.2447, 0, 0.1229], ["O", "8j", 0.0481, 0.2673, 0.6936]], "relaxed_in": "r²SCAN", "starting_structure": "a guess, made by putting other elements into another crystal's structure, and relaxing or resizing it with learned potentials", "slab": {"atoms": 84, "thickness_A": 21.9, "surface_cell": {"a": 5.02, "b": 9.11, "gamma": 85.3}}}, "values": {"surface_energy_J_per_m2": 0.55, "ionisation_energy_eV": 5.21, "electron_affinity_eV": 3.63, "ionisation_energy_hse06_eV": 6.08, "electron_affinity_hse06_eV": 3.12, "gap_at_face_eV": 1.45, "filled_surface_states_above_valence_top_eV": 0.13, "tensile_surface_stress_averaged_over_directions_N_per_m": 0.9, "outer_atoms_move_out_from_slab_middle_A": {"Ag": -0.35}}, "ground_state": {"method": "r²SCAN", "program": "dft", "energy_above_hull_meV_per_atom": 2, "magnetic_order": "none"}, "notes_on_the_results": {"notes": ["The surface energy isn't converged with thickness: a thinner slab gives 0.64 J/m².", "Relaxed in a learned potential, the crystal itself gains a little by distorting, which may have lowered this surface energy by up to 0.05 J/m².", "The cut breaks 13.2 Ag–O (2.21 to 2.32 Å) bonds per nm², besides 8.8 Ag–O (2.71 Å) contacts, for the two new faces together."]}, "run_times": {"this_property": ["The learned potential PET-OMat, first guess at the structure, which DFT may not use (14 atoms): 10 s on 4 vCPUs (AMD EPYC).", "The learned potential PET-OMat, screening and relaxations of candidate slabs, 3 runs (at most 128 atoms): from 4.2 min (1 face) to 11 min (14 faces) on 16 vCPUs, summing to 20 min.", "r²SCAN relaxation in a fixed cell, 8 runs (cell with vacuum): from 42 s (84 atoms, 4 k-points, 7 steps) to 4.5 min (140 atoms, 12 k-points, 12 steps) on 16 vCPUs, summing to 13 min.", "r²SCAN single point, 13 runs: from 8 s (28 atoms, 48 k-points) to 2.2 min (140 atoms, 12 k-points, cell with vacuum) on 16 vCPUs, summing to 8.8 min.", "r²SCAN single point (14 atoms, 192 k-points): 20 s on 4 vCPUs (AMD EPYC).", "r²SCAN single point with band energies, 4 runs (cell with vacuum): from 71 s (84 atoms, 12 k-points, bands at 22 k-points) to 2.9 min (140 atoms, 12 k-points, bands at 14 k-points) on 16 vCPUs, summing to 8.4 min.", "r²SCAN single point with band energies, 2 runs (14 atoms, bands at 1 k-point): 12 s (48 k-points) and 13 s (64 k-points) on 4 vCPUs (Intel Xeon).", "HSE06 single point with band energies (14 atoms, 64 k-points, bands at 2 k-points): 22 s on 16 vCPUs (AMD EPYC).", "HSE06 single point, 2 runs (cell with vacuum): 71 s (42 atoms, 12 k-points) and 95 s (56 atoms, 6 k-points) on 16 vCPUs (AMD EPYC).", "Together these used 14 vCPU-hours.", "These runs were for 4 cuts of its faces together."]}}